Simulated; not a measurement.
{"material": "Pd(001) on MoO₃(100) (molybdite structure)", "family": "metal films on oxides and halides", "design": {"metal": "Pd(001)", "substrate": "MoO3(100)"}, "interface": "Pd(001) on MoO₃(100) (molybdite structure)", "metal_structure": "fcc", "model": "A clean film on a clean face, at 0 K. It is strained to a common cell with at least six of its atoms to a layer, and never to a smaller one or a multiple of that, even where the two lattices match, so it usually meets the face at many different sites. The work of adhesion is the work to part them, or twice the metal's surface energy if that is less. The contact angle follows from it by the Young–Dupré equation.", "method": "r²SCAN+rVV10 with PAW at 450 eV, in the DFT code. The learned potential PET-MAD searched for the face's reconstruction and the film's placing, and DFT relaxed the lowest that it found, with the ceramic's lower half held and the film's outer layers rigid. There is no dipole correction. Each material's crystal and surface energy, and an insulator's band edges, were calculated once beforehand, and aren't among this design's timed runs.", "check_against_measurements": {"summary": "The work of adhesion was compared with published wetting, mostly read at second hand (Harding 1970, Ogino 1973, Li 1992, Gladkikh 2015, and others). Nearly all is of liquid drops, whose works were divided by 0.78, the median ratio of the liquids' measured tensions to the calculated surface energies. On 46 pairs, changes were 0.73 J/m² off, against 0.84 for predicting none, but changes of substrate alone were no better than predicting none, and Fe, Co and Ni on silica came out about 1 J/m² too low. So the least change is supported only for a change of metal. A single contact angle, fitted to all pairs, does better, at 0.60. Pairs that reacted in the laboratory were left out, though some are allowed here, such as Ti on MgO. The angle was not scored, and the height and the barrier are unchecked. Three pairs that were found later, on Y₂O₃ and BaTiO₃, were missed by 0.4 to 0.6 J/m², and leave those figures nearly as they are. Only 16 of the listed crystals were compared, so the rest are unchecked, as are films of Sb, Bi and compounds.", "properties": {"work of adhesion": {"bar": "missed, with an error in a change of 0.73 J/m² where at most 0.45 was allowed, and 73% of signs right where 80% were needed", "least_change_taken_as_resolved": "0.8 J/m²"}}, "failed": {"a work of adhesion's change between two substrates": "an error in a change of 0.68 J/m², against a bar of 0.45 and 0.60 for predicting no change"}}, "known_limit": "The work to part is the strained film's, while the metal's surface energy is the unstrained one. The contact angle, the cap on the work of adhesion and any interface energy therefore mix the two, and may be biased where the strain changes the film's area by over 5%, as it does in this cell. The size of that bias wasn't calculated.", "warnings": ["A barrier below about 1 eV may be no barrier at all, since r²SCAN's Fermi level stops near its own conduction edge, which lies up to 0.8 eV below HSE06's.", "There is no Hubbard U, and no spin unless the metal is a magnet, so electrons that pass to the oxide's cations are poorly described."], "work_of_adhesion_J_per_m2": 0.88, "work_to_part_J_per_m2": 0.88, "work_to_part_before_sides_relax_J_per_m2": 1.14, "work_to_part_by_PET_MAD_J_per_m2": 0.71, "given_back_as_sides_relax_J_per_m2": {"film": 0.02, "ceramic": 0.24}, "contact_angle_degrees": 125, "metal_surface_energy_J_per_m2": 2.1, "ceramic_surface_energy_mean_of_both_faces_J_per_m2": 0.21, "first_layer_above_highest_ceramic_atom_angstrom": 1.8, "first_layer_to_nearest_ceramic_atom": {"Pd–O": {"least_angstrom": 2.03, "mean_angstrom": 2.39, "film_atoms": 10, "film_atoms_near_the_least": 7, "near_means_within_angstrom": 0.35}, "Pd–Mo": {"least_angstrom": 3.66, "mean_angstrom": 3.88, "film_atoms": 10, "film_atoms_near_the_least": 7, "near_means_within_angstrom": 0.35}}, "in_the_top_angstrom_of_a_cell_of_the_bare_face": "1 O", "area_angstrom2": 71.8, "film_principal_strains": [0.0035, -0.0553], "angle_as_laid_between_film_shortest_in_plane_bond_and_face_shortest_repeat_degrees": 8.6, "k_mesh": [3, 3, 1], "electron_barrier_with_HSE06_edges_eV": 0.39, "ceramic_HSE06_gap_on_its_mesh_eV": 3.27, "barrier_range_over_the_middle_atoms_eV": 0.44, "barrier_definition": "The bulk's HSE06 conduction edge, lined up on the electrostatic potential at the slab's middle atoms, less the slab's r²SCAN+rVV10 Fermi level. The range is the span of those atoms' line-ups. That span is between single sites of a thin, relaxed slab, and isn't the mean's error. In 173 test designs the innermost atoms alone moved the mean by at most about 0.25 eV.", "bulk_HSE06_and_r2SCAN_edges_seconds_on_16_CPUs": 131, "crystals": ["MoO₃ is indexed in Pnma, with a = 13.792 Å, b = 3.677 Å, c = 3.905 Å, as DFT relaxed it."], "structure_relaxed_by_PET_MAD": {"cell_angstrom": [[-7.353, 3.905, 0.0], [-3.677, -7.81, 0.0], [0.0, 0.0, 32.224]], "elements": ["O", "O", "O", "O", "O", "Mo", "Mo", "Mo", "Mo", "Mo", "O", "O", "O", "O", "O", "O", "O", "O", "O", "O", "O", "O", "O", "O", "O", "O", "O", "O", "O", "O", "Mo", "Mo", "Mo", "Mo", "Mo", "O", "O", "O", "O", "O", "O", "O", "O", "O", "O", "Mo", "Mo", "Mo", "Mo", "Mo", "O", "O", "O", "O", "O", "O", "O", "O", "O", "O", "O", "O", "O", "O", "O", "O", "O", "O", "O", "O", "Mo", "Mo", "Mo", "Mo", "Mo", "O", "O", "O", "O", "O", "Pd", "Pd", "Pd", "Pd", "Pd", "Pd", "Pd", "Pd", "Pd", "Pd", "Pd", "Pd", "Pd", "Pd", "Pd", "Pd", "Pd", "Pd", "Pd", "Pd", "Pd", "Pd", "Pd", "Pd", "Pd", "Pd", "Pd", "Pd", "Pd", "Pd", "Pd", "Pd", "Pd", "Pd", "Pd", "Pd", "Pd", "Pd", "Pd", "Pd"], "positions_angstrom": [[-4.598, -1.819, 5.5], [-4.598, 2.086, 5.5], [-0.921, -1.819, 5.5], [-4.598, -5.724, 5.5], [-8.274, -1.819, 5.5], [-4.598, -1.655, 7.159], [-4.598, 2.25, 7.159], [-0.921, -1.655, 7.159], [-4.598, -5.56, 7.159], [-8.274, -1.655, 7.159], [-4.598, -3.825, 7.38], [-4.598, 0.08, 7.38], [-8.274, 0.08, 7.38], [-0.921, 0.08, 7.38], [-8.274, -3.825, 7.38], [-6.436, -1.954, 7.696], [-6.436, 1.951, 7.696], [-2.76, -1.954, 7.696], [-6.436, -5.859, 7.696], [-2.76, -5.859, 7.696], [-4.597, -1.952, 9.528], [-4.597, 1.953, 9.528], [-0.921, -1.952, 9.528], [-4.597, -5.857, 9.528], [-8.274, -1.952, 9.528], [-6.436, -0.08, 9.838], [-10.112, -3.985, 9.838], [-2.759, -0.08, 9.838], [-6.436, -3.985, 9.838], [-2.759, -3.985, 9.838], [-6.435, -2.256, 10.062], [-6.435, 1.65, 10.062], [-2.759, -2.256, 10.062], [-6.435, -6.161, 10.062], [-10.112, -2.256, 10.062], [-6.434, -2.087, 11.723], [-6.434, 1.818, 11.723], [-2.758, -2.087, 11.723], [-6.434, -5.992, 11.723], [-10.111, -2.087, 11.723], [-4.598, -0.125, 12.554], [-8.277, -4.05, 12.556], [-0.904, -0.126, 12.564], [-4.606, -4.025, 12.556], [-8.253, -0.139, 12.559], [-4.59, -0.288, 14.206], [-8.27, -4.2, 14.209], [-0.902, -0.298, 14.217], [-4.601, -4.196, 14.21], [-8.256, -0.299, 14.212], [-4.591, -2.028, 14.445], [-4.585, 1.87, 14.463], [-8.256, 1.866, 14.446], [-4.587, -5.936, 14.442], [-8.261, -2.04, 14.458], [-6.443, -3.911, 14.816], [-6.42, -0.006, 14.827], [-2.744, -3.912, 14.804], [-2.749, -0.016, 14.815], [-10.091, -3.926, 14.831], [-4.588, -0.008, 16.634], [-8.269, -3.928, 16.728], [-0.908, -0.024, 16.578], [-4.59, -3.912, 16.551], [-8.251, -0.015, 16.604], [-6.426, -1.897, 16.952], [-6.433, 2.019, 17.027], [-2.748, -1.883, 16.965], [-6.418, -5.775, 16.912], [-2.749, -5.806, 16.895], [-6.409, -3.628, 17.102], [-6.423, 0.279, 17.105], [-2.75, -3.62, 17.027], [-2.741, 0.301, 17.054], [-10.118, -3.618, 17.119], [-6.251, -3.824, 18.824], [-6.42, 0.024, 18.83], [-2.781, -3.92, 18.73], [-2.682, 0.141, 18.774], [-10.264, -3.733, 18.855], [-12.815, 0.967, 20.676], [-10.241, 0.582, 20.696], [-7.664, 0.151, 20.679], [-12.416, 3.714, 20.683], [-13.172, -1.8, 20.724], [-10.58, -2.17, 20.69], [-8.02, -2.571, 20.774], [-9.836, 3.251, 20.685], [-10.929, -4.931, 20.655], [-15.724, -1.378, 20.776], [-13.888, 2.516, 22.752], [-11.336, 2.083, 22.695], [-8.751, 1.763, 22.687], [-6.192, 1.346, 22.748], [-14.255, -0.232, 22.771], [-11.682, -0.639, 22.73], [-9.103, -0.978, 22.738], [-14.65, -2.99, 22.747], [-12.067, -3.342, 22.736], [-9.496, -3.726, 22.765], [-12.797, 0.948, 24.778], [-10.223, 0.557, 24.778], [-7.65, 0.166, 24.778], [-12.429, 3.681, 24.778], [-13.164, -1.786, 24.778], [-10.591, -2.177, 24.778], [-8.017, -2.567, 24.778], [-9.856, 3.291, 24.778], [-10.959, -4.91, 24.778], [-15.738, -1.396, 24.778], [-13.9, 2.51, 26.724], [-11.326, 2.119, 26.724], [-8.753, 1.729, 26.724], [-6.179, 1.338, 26.724], [-14.268, -0.224, 26.724], [-11.694, -0.614, 26.724], [-9.12, -1.005, 26.724], [-14.635, -2.958, 26.724], [-12.062, -3.348, 26.724], [-9.488, -3.739, 26.724]]}, "structure_relaxed_by_DFT": {"cell_angstrom": [[-7.353, 3.905, 0.0], [-3.677, -7.81, 0.0], [0.0, 0.0, 32.224]], "elements": ["O", "O", "O", "O", "O", "Mo", "Mo", "Mo", "Mo", "Mo", "O", "O", "O", "O", "O", "O", "O", "O", "O", "O", "O", "O", "O", "O", "O", "O", "O", "O", "O", "O", "Mo", "Mo", "Mo", "Mo", "Mo", "O", "O", "O", "O", "O", "O", "O", "O", "O", "O", "Mo", "Mo", "Mo", "Mo", "Mo", "O", "O", "O", "O", "O", "O", "O", "O", "O", "O", "O", "O", "O", "O", "O", "O", "O", "O", "O", "O", "Mo", "Mo", "Mo", "Mo", "Mo", "O", "O", "O", "O", "O", "Pd", "Pd", "Pd", "Pd", "Pd", "Pd", "Pd", "Pd", "Pd", "Pd", "Pd", "Pd", "Pd", "Pd", "Pd", "Pd", "Pd", "Pd", "Pd", "Pd", "Pd", "Pd", "Pd", "Pd", "Pd", "Pd", "Pd", "Pd", "Pd", "Pd", "Pd", "Pd", "Pd", "Pd", "Pd", "Pd", "Pd", "Pd", "Pd", "Pd"], "positions_angstrom": [[-4.598, -1.819, 5.5], [-4.598, 2.086, 5.5], [-0.921, -1.819, 5.5], [-4.598, -5.724, 5.5], [-8.274, -1.819, 5.5], [-4.598, -1.655, 7.159], [-4.598, 2.25, 7.159], [-0.921, -1.655, 7.159], [-4.598, -5.56, 7.159], [-8.274, -1.655, 7.159], [-4.598, -3.825, 7.38], [-4.598, 0.08, 7.38], [-8.274, 0.08, 7.38], [-0.921, 0.08, 7.38], [-8.274, -3.825, 7.38], [-6.436, -1.954, 7.696], [-6.436, 1.951, 7.696], [-2.76, -1.954, 7.696], [-6.436, -5.859, 7.696], [-2.76, -5.859, 7.696], [-4.597, -1.952, 9.528], [-4.597, 1.953, 9.528], [-0.921, -1.952, 9.528], [-4.597, -5.857, 9.528], [-8.274, -1.952, 9.528], [-6.436, -0.08, 9.838], [-10.112, -3.985, 9.838], [-2.759, -0.08, 9.838], [-6.436, -3.985, 9.838], [-2.759, -3.985, 9.838], [-6.435, -2.256, 10.062], [-6.435, 1.65, 10.062], [-2.759, -2.256, 10.062], [-6.435, -6.161, 10.062], [-10.112, -2.256, 10.062], [-6.434, -2.087, 11.723], [-6.434, 1.818, 11.723], [-2.758, -2.087, 11.723], [-6.434, -5.992, 11.723], [-10.111, -2.087, 11.723], [-4.605, -0.111, 12.549], [-8.277, -4.035, 12.544], [-0.904, -0.118, 12.546], [-4.604, -4.015, 12.543], [-8.248, -0.123, 12.553], [-4.591, -0.254, 14.209], [-8.272, -4.166, 14.204], [-0.907, -0.263, 14.207], [-4.601, -4.163, 14.203], [-8.258, -0.264, 14.214], [-4.593, -2.008, 14.424], [-4.59, 1.892, 14.437], [-8.261, 1.89, 14.423], [-4.589, -5.915, 14.418], [-8.266, -2.018, 14.434], [-6.441, -3.91, 14.793], [-6.425, -0.004, 14.822], [-2.75, -3.908, 14.784], [-2.75, -0.009, 14.789], [-10.098, -3.92, 14.805], [-4.581, 0.035, 16.599], [-8.277, -3.891, 16.659], [-0.908, 0.011, 16.551], [-4.59, -3.859, 16.533], [-8.269, 0.029, 16.568], [-6.437, -1.887, 16.944], [-6.435, 2.019, 17.039], [-2.751, -1.862, 16.989], [-6.411, -5.767, 16.909], [-2.762, -5.796, 16.895], [-6.418, -3.643, 17.092], [-6.424, 0.26, 17.104], [-2.752, -3.626, 17.036], [-2.741, 0.284, 17.066], [-10.124, -3.631, 17.112], [-6.314, -3.803, 18.819], [-6.411, 0.024, 18.842], [-2.778, -3.9, 18.74], [-2.691, 0.184, 18.792], [-10.26, -3.725, 18.848], [-12.816, 0.961, 20.631], [-10.238, 0.584, 20.685], [-7.668, 0.145, 20.618], [-12.428, 3.694, 20.614], [-13.178, -1.799, 20.651], [-10.586, -2.183, 20.63], [-8.027, -2.586, 20.72], [-9.85, 3.239, 20.653], [-10.934, -4.942, 20.606], [-15.73, -1.398, 20.719], [-13.898, 2.509, 22.69], [-11.342, 2.088, 22.655], [-8.749, 1.747, 22.648], [-6.19, 1.331, 22.685], [-14.262, -0.24, 22.702], [-11.692, -0.642, 22.671], [-9.113, -0.989, 22.679], [-14.648, -2.995, 22.68], [-12.068, -3.353, 22.671], [-9.5, -3.74, 22.698], [-12.801, 0.939, 24.695], [-10.227, 0.549, 24.695], [-7.654, 0.158, 24.695], [-12.433, 3.673, 24.695], [-13.169, -1.794, 24.695], [-10.595, -2.185, 24.695], [-8.021, -2.576, 24.695], [-9.86, 3.282, 24.695], [-10.963, -4.919, 24.695], [-15.742, -1.404, 24.695], [-13.904, 2.501, 26.64], [-11.33, 2.111, 26.64], [-8.757, 1.72, 26.64], [-6.183, 1.33, 26.64], [-14.272, -0.232, 26.64], [-11.698, -0.623, 26.64], [-9.124, -1.013, 26.64], [-14.639, -2.966, 26.64], [-12.066, -3.356, 26.64], [-9.492, -3.747, 26.64]]}, "notes_on_the_results": {"warnings": ["The ceramic's top, from which the height is taken, is at its highest O, and 0.23 Å above the bare face's. Of the atoms in its outer 1 Å, 5 of 5 O have risen by 0.12 to 0.23 Å.", "The ceramic itself would cleave for less than the work of adhesion, at 0.42 J/m²."]}, "run_times": ["search of a film's placings with PET-MAD (120 atoms): 74 s on 16 vCPUs (AMD EPYC).", "r²SCAN+rVV10 relaxation of a slab, 5 runs (40 to 120 atoms): 30 to 242 s each on 16 vCPUs (AMD EPYC).", "r²SCAN+rVV10 levels of a slab (120 atoms): 79 s on 16 vCPUs (AMD EPYC)."]}